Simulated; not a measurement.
{"material": "amorphous Si₈₄Zr₁₆ oxynitride with 79% N", "family": "silicate glasses and oxynitrides", "design": {"base": "Si", "second": "Zr", "second_percent": 16, "third": null, "third_percent": 0, "fourth": null, "fourth_percent": 0, "nitrogen": 79}, "nominal_atomic_percent": {"N": 46.54, "O": 12.37, "Si": 34.52, "Zr": 6.57}, "method": "One cell of this glass, which learned potentials quenched from the melt and DFT then relaxed. One cell's values scatter about the glass's. Springs kept the hot anions from pairing. So fast a quench leaves more disorder than a real glass has, and the composition may really crystallise or unmix. VASP then calculated the cells in r²SCAN+rVV10 at one k-point, without spin. A cell counts as relaxed if no force is over 0.15 eV/Å. A learned potential proposes how the ions follow a strain or a field, and directions in which it slides are pinned. That can leave one cell's modulus a fifth too high. The moduli are Voigt's averages, an upper bound. Neighbours are counted within 1.32 times the cation's usual distance to its three nearest anions, and their means are over the cations. The mean bond length averages each kind of bond's median. The formation energy is from the elements' crystals and molecules, whose runs had their own cutoff and k-meshes, with no correction. The electrons' responses are plain r²SCAN's. The spectrum is of independent electrons on a finer mesh, with the empty bands raised by HSE06's shift. Tauc's line is fitted where α is 30,000 to 200,000 per cm, and no gap is given where it ends well below the cells' lowest transitions. The index is at 633 nm, from ε∞ in a finite field, with that spectrum's dispersion.", "check_against_measurements": {"summary": "Against measurements on dense films and bulk glasses of oxides and oxynitrides, this method's mean error, and its root-mean-square error in a change, were: density 1% low and 5% (45 cases); Young's modulus 18% low and 21% (29 cases); index 1% high and 3% (34 cases); dielectric constant κ 3% low and 37% (76 cases); Tauc gap 13% low and 23% (31 cases, and 1 with no value). Over amorphous materials of all sorts, they were 1% high and 2% for 50 bond lengths, and 1% high and 13% for 53 coordination numbers. No formation energy or thermal conductivity was compared.", "properties": {"density": {"bar": "met", "least_change_taken_as_resolved": "12%"}, "Young's modulus": {"bar": "missed, with an error in a change of 21% (23% among films), against a bar of 11% and 64% for predicting no change", "least_change_taken_as_resolved": "26%"}, "refractive index": {"bar": "missed, with an error in a change of 4.1% among films, against a bar of 3.5% and 19% for predicting no change", "least_change_taken_as_resolved": "7%"}, "dielectric constant κ": {"bar": "missed, with an error in a change of 37% (45% among films), against a bar of 15% and 90% for predicting no change", "least_change_taken_as_resolved": "57%"}, "Tauc gap": {"bar": "missed, with an error in a change of 23%, against a bar of 9% and 39% for predicting no change", "least_change_taken_as_resolved": "26%"}, "mean bond length": {"bar": "missed, with an error in a change of 2.7% among films, against a bar of 2% and 22% for predicting no change", "least_change_taken_as_resolved": "4%"}, "mean coordination number": {"bar": "missed, with an error in a change of 13% (15% among films), against a bar of 10% and 69% for predicting no change", "least_change_taken_as_resolved": "17%"}}}, "atoms_in_the_cell": {"N": 48, "O": 12, "Si": 35, "Zr": 7}, "density_g_per_cm3": 3.445, "youngs_modulus_gpa": 213.928, "mean_coordination": 4.429, "mean_bond_length_angstrom": 1.855, "formation_energy_ev_per_atom": -1.491, "bulk_modulus_gpa": 163.854, "shear_modulus_gpa": 83.409, "failures": [], "structure_from_the_learned_potential": {"cubic_cell_side_angstrom": 10.631, "positions_angstrom": {"N": [[4.452, 4.211, 5.675], [2.316, 6.706, 3.42], [6.47, 9.266, 6.514], [2.097, 5.007, 0.417], [1.597, 0.535, 6.246], [10.009, 8.242, 0.755], [3.936, 5.467, 7.681], [6.567, 1.06, 2.279], [1.762, 9.585, 8.451], [9.235, 0.329, 6.801], [8.298, 1.875, 9.004], [9.492, 5.749, 6.999], [1.072, 4.644, 8.651], [7.455, 3.644, 1.22], [8.813, 4.792, 4.532], [4.988, 7.024, 5.403], [0.871, 7.242, 8.5], [10.352, 0.52, 9.388], [9.298, 6.136, 9.682], [3.333, 9.65, 2.99], [8.377, 9.351, 8.855], [6.232, 9.15, 3.596], [9.515, 5.466, 1.814], [3.625, 1.499, 1.748], [9.13, 2.521, 2.516], [1.237, 1.231, 2.601], [1.831, 7.768, 5.815], [6.821, 5.013, 6.432], [1.091, 4.606, 5.801], [2.794, 7.767, 0.616], [9.094, 10.401, 2.748], [5.108, 3.069, 8.206], [2.694, 2.705, 7.161], [10.033, 1.522, 4.794], [0.788, 8.826, 2.953], [7.837, 2.685, 6.075], [1.891, 10.201, 0.514], [5.208, 5.171, 0.931], [10.338, 6.662, 4.37], [5.068, 9.904, 0.892], [3.622, 1.818, 4.455], [1.799, 2.275, 10.292], [7.39, 6.867, 0.464], [6.342, 3.319, 3.855], [5.528, 2.234, 0.01], [0.127, 2.399, 7.665], [10.117, 3.433, 10.553], [7.131, 6.978, 8.12]], "O": [[5.494, 9.268, 8.696], [7.126, 6.004, 3.014], [7.705, 7.378, 5.449], [4.155, 0.282, 6.566], [3.388, 7.845, 8.305], [3.716, 4.42, 3.327], [7.389, 0.532, 4.682], [8.729, 7.773, 2.833], [6.163, 0.907, 8.106], [5.017, 7.395, 2.116], [3.81, 0.677, 9.211], [6.898, 4.624, 9.501]], "Si": [[9.168, 3.824, 1.338], [7.908, 6.34, 6.69], [2.124, 9.007, 1.807], [6.258, 8.196, 5.135], [6.112, 3.897, 0.267], [5.218, 5.697, 6.401], [10.163, 1.248, 3.108], [0.064, 1.123, 6.299], [9.169, 6.749, 0.706], [1.195, 3.657, 7.188], [6.28, 6.343, 1.677], [2.957, 0.81, 3.17], [3.986, 3.804, 7.276], [7.359, 10.456, 3.227], [1.083, 7.653, 4.201], [7.572, 6.162, 9.566], [4.92, 9.058, 2.407], [8.866, 6.153, 3.351], [9.809, 8.891, 2.35], [3.016, 1.348, 5.991], [1.167, 3.848, 10.302], [10.423, 5.931, 8.431], [7.421, 3.987, 5.066], [7.009, 8.68, 8.127], [5.202, 0.967, 1.222], [2.046, 1.246, 1.0], [4.596, 3.344, 4.186], [5.416, 10.292, 7.314], [5.051, 1.707, 9.132], [8.819, 0.292, 8.459], [9.916, 2.214, 9.344], [7.335, 2.586, 2.553], [8.502, 1.239, 5.554], [10.218, 5.348, 5.421], [1.944, 8.199, 7.448]], "Zr": [[2.636, 6.183, 9.334], [1.766, 0.958, 8.576], [10.622, 9.058, 9.63], [2.891, 5.896, 5.112], [3.302, 5.848, 1.828], [3.578, 9.243, 9.953], [7.14, 3.131, 7.889]]}}, "structure_relaxed_by_dft": {"cubic_cell_side_angstrom": 10.621, "positions_angstrom": {"N": [[4.445, 4.203, 5.65], [2.323, 6.692, 3.429], [6.467, 9.256, 6.51], [2.104, 5.041, 0.389], [1.586, 0.524, 6.241], [10.005, 8.236, 0.758], [3.898, 5.46, 7.639], [6.574, 1.054, 2.266], [1.781, 9.6, 8.416], [9.218, 0.329, 6.819], [8.289, 1.875, 9.013], [9.485, 5.749, 6.985], [1.065, 4.647, 8.636], [7.457, 3.632, 1.209], [8.799, 4.791, 4.527], [4.997, 7.013, 5.39], [0.869, 7.255, 8.489], [10.342, 0.529, 9.402], [9.285, 6.115, 9.668], [3.329, 9.638, 2.973], [8.367, 9.335, 8.878], [6.222, 9.138, 3.587], [9.511, 5.467, 1.814], [3.62, 1.479, 1.745], [9.132, 2.521, 2.513], [1.238, 1.224, 2.606], [1.847, 7.751, 5.808], [6.812, 4.995, 6.421], [1.088, 4.594, 5.785], [2.783, 7.782, 0.604], [9.087, 10.393, 2.746], [5.08, 3.074, 8.203], [2.681, 2.698, 7.141], [10.007, 1.498, 4.796], [0.789, 8.811, 2.948], [7.809, 2.67, 6.075], [1.849, 10.189, 0.495], [5.207, 5.176, 0.917], [10.329, 6.658, 4.363], [5.087, 9.89, 0.893], [3.625, 1.795, 4.454], [1.806, 2.284, 10.288], [7.384, 6.858, 0.462], [6.335, 3.307, 3.841], [5.519, 2.244, 0.019], [0.128, 2.395, 7.665], [10.118, 3.437, 10.552], [7.112, 6.963, 8.104]], "O": [[5.498, 9.266, 8.698], [7.112, 6.006, 3.017], [7.704, 7.372, 5.438], [4.142, 0.285, 6.596], [3.393, 7.843, 8.296], [3.701, 4.372, 3.291], [7.374, 0.53, 4.67], [8.714, 7.775, 2.84], [6.16, 0.922, 8.109], [4.999, 7.386, 2.106], [3.807, 0.678, 9.243], [6.89, 4.615, 9.48]], "Si": [[9.167, 3.829, 1.343], [7.897, 6.327, 6.674], [2.113, 8.994, 1.795], [6.255, 8.19, 5.126], [6.111, 3.896, 0.268], [5.215, 5.691, 6.391], [10.151, 1.245, 3.114], [0.055, 1.118, 6.298], [9.168, 6.744, 0.696], [1.187, 3.655, 7.18], [6.272, 6.34, 1.674], [2.954, 0.788, 3.172], [3.974, 3.796, 7.252], [7.353, 10.439, 3.216], [1.087, 7.651, 4.202], [7.564, 6.156, 9.552], [4.914, 9.049, 2.403], [8.858, 6.155, 3.351], [9.799, 8.881, 2.349], [3.004, 1.334, 5.986], [1.175, 3.86, 10.295], [10.414, 5.943, 8.417], [7.411, 3.97, 5.056], [7.015, 8.667, 8.125], [5.205, 0.964, 1.222], [2.038, 1.246, 1.003], [4.591, 3.315, 4.168], [5.425, 10.288, 7.31], [5.034, 1.716, 9.135], [8.801, 0.282, 8.482], [9.905, 2.217, 9.344], [7.341, 2.574, 2.543], [8.478, 1.219, 5.564], [10.207, 5.343, 5.409], [1.939, 8.209, 7.432]], "Zr": [[2.629, 6.187, 9.293], [1.778, 0.977, 8.574], [0.048, 9.094, 9.665], [2.888, 5.867, 5.115], [3.304, 5.833, 1.835], [3.599, 9.232, 9.934], [7.124, 3.107, 7.898]]}}, "run_times": ["melt and quench on the learned potential PET-MAD-S 1.6 (with VASP's single points, to correct its pressure), 6 runs (100 to 102 atoms): 4,297 to 7,811 s each on 4 vCPUs (AMD EPYC, Intel Xeon).", "r²SCAN+rVV10 relaxation in VASP, 6 runs (100 to 102 atoms): 246 to 431 s each on 16 vCPUs (AMD EPYC).", "r²SCAN response to a field in VASP, 4 runs (100 to 102 atoms): 638 to 1,951 s each on 16 vCPUs (AMD EPYC, Intel Xeon).", "r²SCAN+rVV10 force constants in VASP, 4 runs (100 to 102 atoms): 340 to 801 s each on 16 vCPUs (AMD EPYC, Intel Xeon).", "r²SCAN+rVV10 elastic constants in VASP, 6 runs (100 to 102 atoms): 484 to 910 s each on 16 vCPUs (AMD EPYC, Intel Xeon).", "HSE06 levels in VASP, 4 runs (100 to 102 atoms): 119 to 232 s each on 16 vCPUs (AMD EPYC, Intel Xeon).", "r²SCAN optical spectrum in VASP, 4 runs (100 to 102 atoms): 371 to 549 s each on 16 vCPUs (Intel Xeon)."]}